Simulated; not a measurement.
{"formula": "HoCuS2", "space_group": "Pnma", "property": "effective masses", "method": {"name": "r²SCAN without spin–orbit coupling or phonons, as the bare bands' conductivity masses, averaged over each edge's carriers at 300 K", "program": "Our DFT code and BoltzTraP2 26.3.1", "known_error": "We have no test with 4f electrons in the core, and in our tests against HSE06 with spin–orbit coupling, r²SCAN's mean masses were 8% off for the electrons of 12 semiconductors and 13% off for the holes of nine, which were mostly too light."}, "notes": ["A carrier's mass is the harmonic mean over directions.", "The distance to the next band is the least at one k-point, among the states within 0.1 eV of the edge.", "Real 4f levels, which are left out, can lie within the gap, and then take the place of a band edge.", "Coordinates of k are in the reciprocal axes of the conventional cell.", "The remaining notes are on the crystal's structure and ground state.", "Ho is calculated as trivalent, with its 4f electrons held in the core, so their moment and levels are left out. Its PAW file is pslibrary's, regenerated with an added f projector that was set by agreement with VASP.", "r²SCAN puts Cu's and Ag's filled d levels too high, so such a compound's gap is typically 0.6 to 1.1 eV too narrow, and can close."], "values": {"electron_mass_mₑ": 0.8, "electron_masses_by_direction_mₑ": {"along b": 0.32, "along c": 2.7, "along a": 3.4}, "electron_density_of_states_mass_mₑ": 2.1, "effective_density_of_conduction_states_at_300_K_per_cm3": 7.6e+19, "conduction_bottom_at": "near k = (0, 0, 0.3)", "distance_to_the_next_conduction_band_eV": 0.0, "hole_mass_mₑ": 1.1, "hole_masses_by_direction_mₑ": {"along b": 0.69, "along c": 1.4, "along a": 2.1}, "hole_density_of_states_mass_mₑ": 1.1, "effective_density_of_valence_states_at_300_K_per_cm3": 3e+19, "valence_top_at": "Γ", "distance_to_the_next_valence_band_eV": 0.01}, "structure": {"cell": {"a": 13.345, "b": 3.925, "c": 6.225}, "sites": [["Ho", "4c", 0.1341, 0.25, 0.0007], ["Cu", "4c", 0.4562, 0.25, 0.1228], ["S", "4c", 0.2964, 0.25, 0.258], ["S", "4c", 0.4605, 0.25, 0.7453]], "relaxed_in": "r²SCAN", "starting_structure": "a calculated one from the Materials Project"}, "ground_state": {"method": "r²SCAN", "program": "our DFT code", "energy_above_hull_meV_per_atom": 0, "magnetic_order_without_4f_moments": "none"}, "notes_on_the_results": {"notes": ["The remaining notes are on the crystal's structure and ground state.", "The crystal's relaxation began in space group P2_12_12_1 with 16 atoms in the primitive cell, and ended within 0.03 Å of the higher symmetry of space group Pnma."]}, "run_times": {"this_property": ["Our DFT code, r²SCAN single point with band energies, 6 runs (16 atoms, 30 k-points): from 8 s (bands at 42 k-points) to 41 s (bands at 320 k-points) on 16 vCPUs (AMD EPYC), summing to 2.6 min.", "Our DFT code, r²SCAN single point with band energies (16 atoms, 30 k-points, bands at 1 k-point): 12 s on 4 vCPUs (AMD EPYC).", "BoltzTraP2, band interpolation and Boltzmann transport (16 atoms, 9 bands, 722 irreducible k-points): 16 s on 4 vCPUs (Intel Xeon).", "Together these used 43 vCPU-minutes."]}}